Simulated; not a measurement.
{"fragment": "Si", "formula": "Si", "face": "Ru(10-15)", "about": "Part of a network of reactions for the thermal atomic layer deposition of Ru on itself. The slab was cut from the crystal at rev-vdW-DF2's lattice (a = 2.711, c = 4.276 Å), and is 7.2 Å thick, with its lowest 50% of atoms held. It has narrow (0001) terraces, between steps of both close-packed sorts. In rev-vdW-DF2's tests of this slab with Cl, CO and an adatom, a finer k-mesh than the energies' moved an energy of adsorption by up to 0.01 eV (0.6%), a wider cell (where the site was the same) by 0.01 eV (0.6%), and more held layers by 0.13 eV (7.0%), where the percentages are of those energies' mean size.", "method": "Plane-wave PAW DFT. rev-vdW-DF2 made the structures and vibrations, from starts that learned potentials proposed, and r²SCAN+rVV10, optB88-vdW and RPBE are single points on those structures. optB88-vdW is close kin to rev-vdW-DF2, so their agreement shows little, and RPBE has no dispersion, so it binds large fragments too weakly. A star marks what is adsorbed. Each fragment is alone in its cell on a clean face, where a film that grows is crowded and rough. Energies are electronic, with no zero-point energy unless they say so. The slab is Ru80, with its lowest 40 atoms held, in a cell of 1.35 nm² by 20 Å, with a dipole correction. Its k-mesh is 2×2 shifted for structures and 3×3 for energies, which are extrapolated from a Gaussian smearing of 0.2 eV. Each energy had a search for lower electronic states. rev-vdW-DF2's also tested for a magnet, and the other methods have spin only where it found one. Free molecules and solids were relaxed in rev-vdW-DF2 too, in cells and meshes of their own, and each method has one cutoff for them and the slab. Atoms count as bonded within 1.22 times the sum of their covalent radii plus 0.1 Å, and hollows of different stacking aren't told apart. Wavenumbers are with the slab held still, so by the reduced mass the stretch of a bond to one of its atoms is too low, by up to about half where that atom is much the lighter.", "search": "The learned potential PET-MAD relaxed 32 starts, which were made by docking it at random sites. Another learned potential relaxed 48 more starts. DFT relaxed 2 of the proposed structures.", "known_errors": ["Against 9 binding energies of H, O and small molecules on Ru, Rh and Ir, derived from measurements, the mean absolute error was 0.33 eV (29% of the mean size) in rev-vdW-DF2, 0.49 (43%) in r²SCAN+rVV10, 0.33 (29%) in optB88-vdW and 0.29 (25%) in RPBE. In rev-vdW-DF2, all of them were too strong. RPBE's error is mostly that of NH₃ and two alkanes, which it binds too weakly or not at all. In rev-vdW-DF2, 7 differences between them of over 0.2 eV (0.61 on average) were 25% off, and 100% had the right sign. So rev-vdW-DF2 missed our pass mark (0.2 eV and 25%, with differences under 50% off and 85% right in sign). Trends between faces are barely tested. No measured case had a halogen, a precursor or a large ligand, or was on Mo or a compound.", "No measured case had B, Si, P, a bare cluster or a C–C scission, and the error in an energy of formation grows with each atom.", "A random 75 early fragments were searched again, about three times as hard and from another seed. In rev-vdW-DF2 that found a state over 0.1 eV lower (3% of a mean formation energy) in 6 of them, by at most 0.8 eV. The larger ones among them had had about 50 to 65 starts on PET-MAD, where later ones have 112."], "formation_energy_eV": {"reaction": "SiH4(g) → Si* + 2 H2(g)", "rev-vdW-DF2": -2.31, "r²SCAN+rVV10": -2.45, "optB88-vdW": -2.13, "RPBE": -1.95, "range": "0.50 eV, 23% of their mean size (0.32 eV without RPBE)", "signs": "agree"}, "in_rev-vdW-DF2": {"bonded": "Si to 5 Ru", "bonds_to_the_slab_Å": {"Si1–Ru(s)": [2.42, 2.42, 2.53, 2.53, 2.62]}, "bader_charge_e": 0.29, "work_function_eV": {"clean": 4.87, "with_it": 4.91}, "d_band_centre_of_the_bonded_atoms_when_clean_eV": -1.45, "largest_move_of_a_slab_atom_Å": 0.11, "wavenumbers_cm-1": "210 229 294", "poses_and_their_eV_above_it_on_the_structures_mesh": [["Si to 5 Ru", 0.0], ["Si to 5 Ru", 0.38]], "structure_Å": "Si1 0.00 0.00 0.42; Ru(s) -0.31 1.39 -1.54; Ru(s) -0.01 -1.42 -1.54; Ru(s) -2.37 -0.25 -0.66; Ru(s) 1.92 1.57 -0.11; Ru(s) 2.21 -1.12 -0.11"}, "run_times": ["a search for a fragment's poses with the learned potential PET-MAD (81 atoms): 67 s on 16 vCPUs (AMD EPYC).", "relaxations with a learned potential, and not DFT (81 atoms): 5 s on one shared H100.", "rev-vdW-DF2 relaxation of a slab, 3 runs (80 to 81 atoms): 45 to 251 s each on 16 vCPUs (AMD EPYC, Intel Xeon).", "rev-vdW-DF2 single point on a slab, with a search for lower electronic states, 3 runs (80 to 81 atoms): 34 to 504 s each on 16 vCPUs (AMD EPYC, Intel Xeon).", "r²SCAN+rVV10 single point on a slab, with a search for lower electronic states, 2 runs (80 to 81 atoms): 133 to 393 s each on 16 vCPUs (AMD EPYC, Intel Xeon).", "optB88-vdW single point on a slab, with a search for lower electronic states, 2 runs (80 to 81 atoms): 45 to 61 s each on 16 vCPUs (AMD EPYC).", "RPBE single point on a slab, with a search for lower electronic states, 2 runs (80 to 81 atoms): 31 to 37 s each on 16 vCPUs (AMD EPYC).", "rev-vdW-DF2 force constants of an adsorbate by finite differences in the DFT code (81 atoms): 168 s on 16 vCPUs (Intel Xeon)."]}